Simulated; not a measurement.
{"formula": "NiSnF4", "space_group": "P-1", "property": "Mössbauer parameters", "of": {"nucleus": "119Sn"}, "method": {"name": "r²SCAN", "program": "dft", "known_error": "In our tests its isomer shifts missed 27 measured ones by 0.12 mm/s on average, and its splittings were typically a quarter off, and too large for tin(II)."}, "notes": ["Those differ slightly, which adds to the error of any difference between the runs, and can by itself fail a check.", "The parameters are for atoms at rest. Velocities are for the γ ray of 23.87 keV. They are calculated without the U, on the structure and in the magnetic order that r²SCAN+U gave. The splitting has the sign of eQVzz, for the excited level's tabulated quadrupole moment Q of −132 mb (Stone, IAEA, INDC(NDS)-0833, 2021).", "The hyperfine field rests on the calculated magnetic order, leaves out its orbital and dipolar parts, and isn't given as a value. At Sb in Pd₂MnSb it was 15% too large (Phys. Rev. C 13, OSTI 7362589).", "The isomer shift is against CaSnO₃ or SnO₂, from the density at the nucleus by a straight line that is fitted to the measured shifts of 27 sites. How well it ranks similar crystals hasn't been tested.", "Spin–orbit coupling is left out, which can move the gradients at and beside Sn. In our tests it moved some heavy elements' by next to nothing, and Bi's in Bi₂Se₃ by over half.", "The gradients are those of the magnetic state, whose order, uneven filling of the orbitals or slight distortion can give a site a gradient or an asymmetry that the structure's symmetry forbids.", "The remaining notes are on the crystal's structure and ground state.", "In our tests on five chlorides and bromides, the gap in r²SCAN with a U was up to 1.5 eV too narrow. We have tested no fluoride, whose gap may be several eV too narrow.", "r²SCAN+U can choose the wrong magnetic order, or give one to a crystal that really has none."], "structure": {"cell": {"a": 4.989, "b": 5.419, "c": 6.609, "alpha": 73.2, "beta": 70.74, "gamma": 89.8}, "sites": [["Ni", "1a", 0, 0, 0], ["Ni", "1e", 0.5, 0.5, 0], ["Sn", "2i", 0.2326, 0.7323, 0.57], ["F", "2i", 0.0181, 0.9698, 0.3072], ["F", "2i", 0.1855, 0.4514, 0.3014], ["F", "2i", 0.2354, 0.3476, 0.8818], ["F", "2i", 0.3484, 0.8292, 0.8785]], "relaxed_in": "r²SCAN+U (U = 2.4 eV on Ni)", "starting_structure": "a calculated one from the Alexandria database"}, "values": {"sites": {"Sn": {"isomer_shift_mm_per_s": 3.84, "quadrupole_splitting_mm_per_s": 1.54, "Vzz_1e21_V_per_m2": -18.4, "asymmetry": 0.28, "Vzz_axis": "at 26° to its shortest bond (to F)", "contact_hyperfine_field_T": null}}}, "ground_state": {"method": "r²SCAN+U", "program": "dft", "energy_above_hull_meV_per_atom": 20, "magnetic_order": "antiferromagnetic"}, "notes_on_the_results": {"notes": ["At Sn the calculation gives a contact hyperfine field of size 3.4 T.", "By Löwdin's projections, Sn's valence shell holds 1.79 s and 1.09 p electrons, of which the p orbital along the axis of Vzz holds 0.46 electrons, and the two across it 0.32 each on average. These counts move charge from anions to cations, so they compare only between sites with like neighbours, and to about 0.03 electron. In our tests an imbalance of under 0.2 electron followed the gradient poorly. In a few test crystals an s electron was worth about +3.6 mm/s of shift, and a p electron −0.4."]}, "run_times": {"this_property": ["r²SCAN single point, 2 runs (24 atoms, spin-polarised): 9 s (32 k-points) and 16 s (140 k-points) on 16 vCPUs (AMD EPYC).", "r²SCAN single point with electric field gradients (24 atoms, 140 k-points, spin-polarised): 38 s on 16 vCPUs (AMD EPYC).", "r²SCAN single point (24 atoms, 140 k-points, spin-polarised): 46 s on 16 vCPUs (AMD EPYC).", "Together these used 29 vCPU-minutes."]}}